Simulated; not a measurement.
{"formula": "RuPt2Al4", "space_group": "R-3m", "property": "Mössbauer parameters", "of": {"nucleus": "99Ru"}, "method": {"name": "r²SCAN", "program": "dft", "known_error": "In our tests its isomer shifts missed 11 measured ones by 0.06 mm/s on average, of a range of 1.9."}, "notes": ["The parameters are for atoms at rest. Velocities are for the γ ray of 89.4 keV. The coupling is eQVzz, for the excited level's tabulated quadrupole moment Q of +231 mb (Stone, IAEA, INDC(NDS)-0833, 2021).", "The isomer shift is against Ru metal, from the density at the nucleus by a straight line that is fitted to the measured shifts of 11 sites. Four of those are complex ions, which we calculated in salts of our own choice. We haven't compared this nucleus's calculated couplings with measured ones.", "Spin–orbit coupling is left out, which can move the gradients at and beside Pt. In our tests it moved some heavy elements' by next to nothing, and Bi's in Bi₂Se₃ by over half."], "caution": "Some of these results are doubtful; see the notes after them.", "structure": {"cell": {"a": 4.213, "c": 20.59}, "sites": [["Ru", "3a", 0, 0, 0], ["Pt", "6c", 0, 0, 0.2502], ["Al", "6c", 0, 0, 0.128], ["Al", "6c", 0, 0, 0.378]], "relaxed_in": "r²SCAN", "starting_structure": "a guess, made by putting other elements into another crystal's structure, and relaxing or resizing it with learned potentials"}, "values": {"sites": {"Ru": {"isomer_shift_mm_per_s": -0.57, "quadrupole_coupling_mm_per_s": -0.09, "Vzz_1e21_V_per_m2": -1.18, "asymmetry": 0, "Vzz_axis": "along c (towards a neighbouring Al)"}}}, "ground_state": {"method": "r²SCAN", "program": "dft", "energy_above_hull_meV_per_atom": 0, "magnetic_order": "none"}, "notes_on_the_results": {"notes": ["At Ru, a coarser mesh of k-points changes the quadrupole coupling by 0.01 mm/s.", "By Löwdin's projections, Ru's d orbitals hold 7.71 electrons, and dxy + dx²−y² − (dxz + dyz)/2 − dz² is +0.03, with z along the axis of Vzz. These counts move charge from anions to cations, so they compare only between sites with like neighbours, and to about 0.03 electron. A positive imbalance makes Vzz more positive, but uneven p orbitals, which aren't counted, often outweigh it."]}, "run_times": {"this_property": ["r²SCAN single point with electric field gradients (7 atoms, 4,000 k-points): 9 s on 16 vCPUs (AMD EPYC).", "r²SCAN single point with electric field gradients (7 atoms, 2,048 k-points): 18 s on 4 vCPUs (AMD EPYC).", "r²SCAN single point (7 atoms, 864 k-points): 12 s on 4 vCPUs (AMD EPYC).", "Together these used 4.4 vCPU-minutes."]}}